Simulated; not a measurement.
{"formula": "Cu3Au2Ge", "space_group": "Cmmm", "property": "optical response and colour of a metal", "method": {"name": "r²SCAN", "program": "dft", "known_error": "In our tests on 21 metals, its reflectance near 633 nm missed the measured one by 4 percentage points in the median, but by 19 to 28 in copper, TiN and AuAl₂, and in an earlier test by 38 in VN."}, "notes": ["The spectrum is that of independent particles, without local fields or spin–orbit coupling. The free electrons' damping isn't calculated, but taken as 0.1 eV. The transitions between bands are smeared by 0.1 eV, and their lifetimes, which would smooth peaks and dips, are left out.", "A reflectance is a flat surface's at normal incidence, and the colour is that of its mirror reflection in daylight. They and ε are means over polarisations. The film is free-standing and has that mean ε, and the sunlight is AM1.5G. The sphere is far smaller than the wavelength, and a value for a range is a mean over photon energy.", "r²SCAN puts the filled d bands of Cu and Au too high, so any transitions from them begin too low, in a true metal by some tenths of an eV.", "The lowest plasmon is taken as the first energy at which ε₁ rises through zero with an ε₂ under 2, or under 5 if that zero is sharp. The strongest peak of energy loss can lie far higher. Over 8 eV ε₁ often grazes zero, so the plasmon can be many eV wide, and another zero could have counted. Its energy hasn't been tested against measurement."], "structure": {"cell": {"a": 4, "b": 12.064, "c": 7.138}, "sites": [["Cu", "4k", 0, 0, 0.2487], ["Cu", "8n", 0, 0.3265, 0.2621], ["Au", "2b", 0.5, 0, 0], ["Au", "2c", 0.5, 0, 0.5], ["Au", "4i", 0, 0.1665, 0], ["Ge", "4j", 0, 0.1582, 0.5]], "relaxed_in": "r²SCAN", "starting_structure": "a calculated one from the Alexandria database"}, "values": {"unscreened_plasma_energy_of_free_electrons_eV": 5.99, "least_unscreened_plasma_energy_over_polarisations_eV": 5.18, "polarisation_of_plasmon_and_onset": "along a", "lowest_plasmon_eV": 12.09, "interband_onset_eV": null, "reflectance_percent": {"450 nm": 60, "550 nm": 65, "633 nm": 70, "650 nm": 71}, "permittivity_at_633_nm": {"ε1": -12, "ε2": 15}, "interband_ε2": {"0.5 eV": 134, "0.75 eV": 84, "1 eV": 45, "1.25 eV": 22, "1.5 eV": 16, "2 eV": 14, "3 eV": 9.2, "5 eV": 6.2}, "plasmonic_quality_−ε1/ε2_at_633_nm": 0.82, "colour_CIELAB": {"L*": 85, "a*": 0, "b*": 5, "C*": 5}, "sunlight_absorbed_by_an_opaque_piece_percent": 25, "daylight_through_a_10_nm_film_percent": 27, "width_of_hyperbolic_range_eV": 0.0, "absorption_of_a_small_sphere_in_water_um2_per_um3": {"400 to 700 nm": 19, "700 to 1350 nm": 2.7}, "mean_interband_ε2_from_800_to_2500_nm": 54}, "ground_state": {"method": "r²SCAN", "program": "dft", "energy_above_hull_meV_per_atom": 74, "magnetic_order": "none"}, "notes_on_the_results": {"notes": ["The free electrons' plasma energy is 5.99 eV (6.9 along a, 5.2 along b and 5.8 along c). The plasmon is given for light polarised along a, where the crystal conducts best. That polarisation's ε₁ first rises through zero at 11.35 eV, but with an ε₂ of 2.1 that is too damped to count as a plasmon. With such a loss a zero counts only if its width is under a fifth of its energy, and this one's width is more than that energy. The lowest zero that is sharp, or has little loss, is the plasmon at 12.09 eV.", "For light polarised along a, the ε₂ of the transitions between bands is already over 1 at 0.3 eV, the lowest energy that is looked at, so no onset is given. A clear window, in which it stays under 1 just above the plasmon, is looked for only where the plasmon lies under 5 eV.", "At 633 nm, depending on the polarisation, it reflects 72% along a, 73% along b and 64% along c, a contrast of 9 points.", "The absorption of a small sphere of it in water has no strong, clear peak between 0.5 and 5 eV, but rises to 82 μm² per μm³ by 5 eV. The sphere's plasmon needs ε₁ near −3.5 and a small ε₂.", "The remaining notes are on the crystal's structure and ground state.", "The crystal's relaxation began in space group C2/m with 12 atoms in the primitive cell, and ended within 0.03 Å of the higher symmetry of space group Cmmm."]}, "run_times": {"this_property": ["r²SCAN single point with independent-particle optics (12 atoms, 360 k-points, 54 empty bands, k·p interpolation between the k-points): 1.9 h on 16 vCPUs (Intel Xeon)."]}}